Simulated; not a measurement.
{"property": "charge levels of a point defect", "host": "germanium", "formula": "Ge", "space_group": "Fd-3m", "defect": "Zn on a site of Ge", "symbol": "Zn_Ge", "method": "The defects' values and the gaps are calculated by DFT, and not measured. The main ones are the hybrid HSE06's, with r²SCAN's beside them where those were obtained. The program is the DFT code, a plane-wave PAW code, at 420 eV, with one mean-value k-point in each supercell. In every functional the cell is held at r²SCAN's lattice, and the host's sites and the distances between them are r²SCAN's. At each charge r²SCAN relaxed many starts in the small cell (sites, bonds made or broken, spins and random moves), and the best of those in the main cell. HSE06 then relaxed the best few at the charges that might be stable, with further starts where a carrier might settle on one atom. In the main cell the lowest states' energies add r²SCAN's change from that k-point to a 2×2×2 mesh. Charged cells have Kumagai and Oba's correction (Phys. Rev. B 89, 195205), by our own code, with the static permittivity. Band edges are the perfect crystal's in the same functional, a hybrid's from a coarse mesh plus r²SCAN's change to a fine one, and they aren't shifted to the measured gap. As a check of the size, r²SCAN's lowest structures were relaxed again in the large cell. There is no spin–orbit coupling, dispersion term or vibrational energy. Each run's spin is collinear and fixed. Open shells with no net spin were tried only on dangling bonds in a covalent crystal, or where some moments had turned over by themselves. Holes on separate anions were mostly tried only with parallel spins, so their net spin is undecided.", "known_error": "Against 60 measured levels of pairs, most of them in Si and none a deep one in an oxide, this method's HSE06 missed by 0.09 eV on average and by at most 0.42, so close levels or spins may be in the wrong order, and 14 of the 60 came out metastable or at or beyond a band's edge. Against 18 measured binding energies HSE06 missed by 0.21 eV on average and by at most 0.74, nearly always binding too strongly. Other functionals' values weren't checked against measurements. Levels in wide-gap oxides and nitrides are probably less sure, since they move with the share of exact exchange. The large cell moved about 95% of r²SCAN's levels and bindings by 0.09 eV or less, though it tends to move a layered host's further. Searching 61 defects again, with three times the random moves, found a lower state in HSE06 for 5 of them, by 0.2 to 0.5 eV, and at 7 of 183 stable charges.", "definitions": "Each charge has the lowest sites, shape and spin that were found for it, so a level may join states on unlike sites. Levels are thermodynamic. Stable charges, structures and unlabelled values are HSE06's. A level at or just beyond an edge is of a localised state, and may lie inside the real gap, above all where HSE06's is too narrow. Another functional's values are for the same charges, from its own valence band, and may lie outside its own gap. They're left out where no such state was obtained in it, or its lowest isn't counted. A state isn't counted if a carrier has over 30% of its weight spread on the far half of the atoms, so shallow, hydrogen-like levels are missing, and such a donor or acceptor shows as charged across the gap. Nor is one in which the host breaks down at an extreme charge, by joining its anions with more holes than the parts bring or by further atoms leaving their sites, though most that have a milder charge's shape do count, as do most pairs with v_O at +2. Such states weren't searched in full. A state's energy is its cell's less the perfect cell's, with its electrons exchanged at the valence band's top and no reservoir for its atoms. Its nearest atoms are in Å from its middle. An atom's moment is the spin in its share of the cell, which can be a neighbour's dangling bond's. A small v is a vacancy.", "notes_with_values_in_HSE06_unless_they_name_another_method": [], "band_gap_eV": {"HSE06": 0.75, "r2SCAN": 0.35}, "stable_charges_in_HSE06": [-2], "charge_transition_levels": [], "states": [{"method": "HSE06, with r²SCAN's change to the finer mesh in its energy", "charge": -2, "stable_for_fermi_levels_eV": [0.0, 0.75], "net_spin_μB": 0, "structure": "One Zn lies on a 4-fold site of Ge, with 4 Ge at 2.39 to 2.40 Å.", "energy_eV": {"HSE06": 978.542}, "of_which_Kumagai_Oba_correction_eV": 0.305, "nearest_atoms": ["Zn 0.00 0.00 0.00", "Ge 1.37 1.37 1.40", "Ge 1.37 -1.40 -1.37", "Ge -1.40 1.37 -1.37", "Ge -1.38 -1.38 1.38"]}], "search": {"charges_tried": [-4, -3, -2, -1, 0], "r2SCAN_relaxations_in_the_small_cell": 153, "r2SCAN_relaxations_in_the_main_cell": 6, "HSE06_relaxations": 1}, "host_crystal": {"lattice": "relaxed in r²SCAN", "primitive_cell_Å": ["0.0000 2.8377 -2.8377", "-2.8373 -2.8377 0.0000", "0.0000 2.8377 2.8377"], "atoms_Å": ["Ge -2.1280 0.7094 -2.1283", "Ge -0.7093 2.1283 2.1283"], "static_permittivity_in_r2SCAN_xx_yy_zz": [17.6, 17.6, 17.6], "supercells": {"small": {"atoms": 64, "nearest_image_Å": 11.3}, "main": {"atoms": 216, "nearest_image_Å": 17.0, "matrix": [[3, 6, 3], [3, 0, 3], [3, 0, -3]], "k_point": [0.23, -0.23, -0.25]}, "large": {"atoms": 440, "nearest_image_Å": 23.7}}}, "run_times": ["search of many r²SCAN relaxations, four at a time, in the small cell, 5 runs (64 atoms): 431 to 1,090 s each on 16 vCPUs (AMD EPYC).", "r²SCAN relaxation, in the main cell: 79 s on 32 vCPUs (AMD EPYC).", "r²SCAN relaxation, in the main cell, 6 runs: 6 to 10 s each on one H100.", "HSE06 band edges, in the primitive cell (2 atoms): 10 s on 32 vCPUs (AMD EPYC).", "r²SCAN band edges, in the primitive cell, 2 runs (2 atoms): 6 to 20 s each on 32 vCPUs (AMD EPYC).", "HSE06 relaxation, in the main cell, 2 runs: 16 to 19 s each on one H100.", "r²SCAN single point, in the main cell on 2×2×2 k-points: 239 s on 32 vCPUs (AMD EPYC).", "r²SCAN single point, in the main cell on 2×2×2 k-points, 2 runs: 11 s each on one H100.", "r²SCAN single point, in the main cell: 5 s on one H100.", "r²SCAN relaxation, in the large cell, 2 runs: 14 to 17 s each on one H100."]}